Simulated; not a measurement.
{"formula": "BiZr3F15", "space_group": "P-1", "property": "electric field gradients and quadrupole couplings", "method": {"name": "r²SCAN", "program": "dft", "known_error": "In our tests on 74 crystals, 83 quadrupole couplings of various elements lay typically 10% from the measured ones, and within 25% four times in five, though small ones can be far off."}, "notes": ["The gradients are for atoms at rest. Vzz is the tensor's principal value of largest size. A coupling is the size of eQVzz/h, for the isotope's tabulated quadrupole moment Q (Stone, IAEA, INDC(NDS)-0833, 2021, and for Bi arXiv:2503.19488). A site's number counts its element's sites in the structure's order. The gradients are calculated with harder PAW data than usual, which can change the gradients at elements other than Bi by about a tenth.", "Spin–orbit coupling is left out, which can move the gradients at and beside Bi. In our tests it moved some heavy elements' by next to nothing, and Bi's in Bi₂Se₃ by over half.", "The remaining notes are on the crystal's structure and ground state.", "Without spin–orbit coupling, the gap in r²SCAN of a compound of Pb, Bi or Po can be far wider than the real one, as it is in PbTe and Bi₂Te₃.", "With spin–orbit coupling a gap in r²SCAN is usually too narrow, so it needn't be nearer the real one than the gap without."], "caution": "Some of these results are doubtful; see the notes after them.", "structure": {"cell": {"a": 8.157, "b": 8.174, "c": 16.361, "alpha": 100.04, "beta": 99.96, "gamma": 99.88}, "sites": [["Bi", "2i", 0.1772, 0.3238, 0.3739], ["Bi", "2i", 0.3166, 0.7506, 0.0876], ["Zr", "2i", 0.1799, 0.3233, 0.8717], ["Zr", "2i", 0.2427, 0.2503, 0.1208], ["Zr", "2i", 0.2458, 0.8258, 0.3405], ["Zr", "2i", 0.2546, 0.2523, 0.6258], ["Zr", "2i", 0.257, 0.8219, 0.8366], ["Zr", "2i", 0.3264, 0.7561, 0.5876], ["F", "2i", 0.0019, 0.7785, 0.3881], ["F", "2i", 0.0127, 0.7712, 0.8886], ["F", "2i", 0.0289, 0.746, 0.2311], ["F", "2i", 0.0281, 0.6779, 0.0752], ["F", "2i", 0.054, 0.7616, 0.7387], ["F", "2i", 0.07, 0.6943, 0.5725], ["F", "2i", 0.143, 0.0319, 0.3361], ["F", "2i", 0.1592, 0.056, 0.8446], ["F", "2i", 0.1807, 0.5699, 0.3214], ["F", "2i", 0.1944, 0.5536, 0.8226], ["F", "2i", 0.2002, 0.9984, 0.1058], ["F", "2i", 0.2282, 0.2117, 0.5001], ["F", "2i", 0.2333, 0.229, 0.9951], ["F", "2i", 0.236, 0.9972, 0.6167], ["F", "2i", 0.2492, 0.5307, 0.9724], ["F", "2i", 0.2582, 0.5528, 0.4866], ["F", "2i", 0.2686, 0.5017, 0.6368], ["F", "2i", 0.278, 0.274, 0.7527], ["F", "2i", 0.2653, 0.5028, 0.1416], ["F", "2i", 0.2793, 0.2699, 0.2466], ["F", "2i", 0.3094, 0.8527, 0.4737], ["F", "2i", 0.3205, 0.8626, 0.9646], ["F", "2i", 0.3438, 0.83, 0.2365], ["F", "2i", 0.3519, 0.8046, 0.7191], ["F", "2i", 0.4367, 0.3542, 0.9034], ["F", "2i", 0.4562, 0.0207, 0.8596], ["F", "2i", 0.459, 0.0395, 0.3829], ["F", "2i", 0.4666, 0.3522, 0.4064], ["F", "2i", 0.4911, 0.7256, 0.3647], ["F", "2i", 0.4988, 0.7245, 0.8617]], "relaxed_in": "r²SCAN", "starting_structure": "a calculated one from the Materials Project"}, "values": {"sites": {"Bi1": {"Vzz_1e21_V_per_m2": 4.9, "asymmetry": 0.97, "isotope": "209Bi", "quadrupole_coupling_size_MHz": 50.0, "highest_NQR_line_MHz": 7.65}, "Bi2": {"Vzz_1e21_V_per_m2": 6.92, "asymmetry": 0.68, "Vzz_axis": "towards a neighbouring F", "isotope": "209Bi", "quadrupole_coupling_size_MHz": 70.6, "highest_NQR_line_MHz": 11.3}, "Zr1": {"Vzz_1e21_V_per_m2": 8.79, "asymmetry": 0.65, "isotope": "91Zr", "quadrupole_coupling_size_MHz": 37.4, "highest_NQR_line_MHz": 10.5}, "Zr2": {"Vzz_1e21_V_per_m2": 3.99, "asymmetry": 0.56, "isotope": "91Zr", "quadrupole_coupling_size_MHz": 17.0, "highest_NQR_line_MHz": 4.84}, "Zr3": {"Vzz_1e21_V_per_m2": 6.33, "asymmetry": 0.88, "isotope": "91Zr", "quadrupole_coupling_size_MHz": 27.0, "highest_NQR_line_MHz": 7.27}, "Zr4": {"Vzz_1e21_V_per_m2": 2.92, "asymmetry": 0.42, "isotope": "91Zr", "quadrupole_coupling_size_MHz": 12.4, "highest_NQR_line_MHz": 3.61}, "Zr5": {"Vzz_1e21_V_per_m2": -12.7, "asymmetry": 0.56, "isotope": "91Zr", "quadrupole_coupling_size_MHz": 54.1, "highest_NQR_line_MHz": 15.4}, "Zr6": {"Vzz_1e21_V_per_m2": 8.63, "asymmetry": 0.49, "isotope": "91Zr", "quadrupole_coupling_size_MHz": 36.7, "highest_NQR_line_MHz": 10.6}, "F1": {"Vzz_1e21_V_per_m2": 7.63, "asymmetry": 0.05}, "F2": {"Vzz_1e21_V_per_m2": 7.63, "asymmetry": 0.12}, "F3": {"Vzz_1e21_V_per_m2": 11.1, "asymmetry": 0.13}, "F4": {"Vzz_1e21_V_per_m2": 8.9, "asymmetry": 0.15}, "F5": {"Vzz_1e21_V_per_m2": 9.81, "asymmetry": 0.21}, "F6": {"Vzz_1e21_V_per_m2": 8.5, "asymmetry": 0.34}, "F7": {"Vzz_1e21_V_per_m2": 8.42, "asymmetry": 0.14}, "F8": {"Vzz_1e21_V_per_m2": 10.1, "asymmetry": 0.12}, "F9": {"Vzz_1e21_V_per_m2": 8.5, "asymmetry": 0.28}, "F10": {"Vzz_1e21_V_per_m2": 9.85, "asymmetry": 0.12}, "F11": {"Vzz_1e21_V_per_m2": 5.61, "asymmetry": 0.12}, "F12": {"Vzz_1e21_V_per_m2": 5.75, "asymmetry": 0.1}, "F13": {"Vzz_1e21_V_per_m2": 7.3, "asymmetry": 0.05}, "F14": {"Vzz_1e21_V_per_m2": 7.59, "asymmetry": 0.06}, "F15": {"Vzz_1e21_V_per_m2": 11.1, "asymmetry": 0.06}, "F16": {"Vzz_1e21_V_per_m2": 10.6, "asymmetry": 0.08}, "F17": {"Vzz_1e21_V_per_m2": 6.71, "asymmetry": 0.03}, "F18": {"Vzz_1e21_V_per_m2": 7.17, "asymmetry": 0.02}, "F19": {"Vzz_1e21_V_per_m2": 6.03, "asymmetry": 0.1}, "F20": {"Vzz_1e21_V_per_m2": 6.38, "asymmetry": 0.1}, "F21": {"Vzz_1e21_V_per_m2": 9.64, "asymmetry": 0.15}, "F22": {"Vzz_1e21_V_per_m2": 8.24, "asymmetry": 0.34}, "F23": {"Vzz_1e21_V_per_m2": 8.39, "asymmetry": 0.18}, "F24": {"Vzz_1e21_V_per_m2": 9.67, "asymmetry": 0.12}, "F25": {"Vzz_1e21_V_per_m2": 8.66, "asymmetry": 0.36}, "F26": {"Vzz_1e21_V_per_m2": 10.0, "asymmetry": 0.15}, "F27": {"Vzz_1e21_V_per_m2": 10.8, "asymmetry": 0.16}, "F28": {"Vzz_1e21_V_per_m2": 8.84, "asymmetry": 0.17}, "F29": {"Vzz_1e21_V_per_m2": 7.28, "asymmetry": 0.06}, "F30": {"Vzz_1e21_V_per_m2": 8.13, "asymmetry": 0.06}}}, "ground_state": {"method": "r²SCAN", "program": "dft", "energy_above_hull_meV_per_atom": 13, "magnetic_order": "none"}, "notes_on_the_results": {"notes": ["By Löwdin's projections, Bi1's p orbital along the axis of Vzz holds 0.38 electrons, and the two across it 0.39 each on average; Bi2's p orbital along the axis of Vzz holds 0.38 electrons, and the two across it 0.39 each on average. These counts move charge from anions to cations, so they compare only between sites with like neighbours, and to about 0.03 electron. In our tests an imbalance of under 0.2 electron followed the gradient poorly.", "Where the asymmetry is near 1, Vzz's sign and axis say little.", "The remaining notes are on the crystal's structure and ground state.", "The ground state's band edges weren't searched for again with spin–orbit coupling, so its gap with that may be too wide."]}, "run_times": {"this_property": ["r²SCAN single point with electric field gradients (76 atoms, 40 k-points, 800 eV cutoff): 5.6 min on 16 vCPUs (Intel Xeon).", "r²SCAN single point (76 atoms, 40 k-points): 1.8 min on 16 vCPUs (Intel Xeon).", "Together these used 2.0 vCPU-hours."]}}